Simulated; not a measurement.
{"formula": "Ho6Co2Al", "space_group": "Immm", "property": "Bader charges", "method": {"name": "r²SCAN, with Bader's analysis of the density", "program": "our DFT code", "known_error": "In our tests on ten compounds of lanthanides with 4f in the core, our DFT code's charge on the lanthanide was 0.03 to 0.08 e higher than VASP's, and no other element's differed by more."}, "notes": ["Sites are numbered by element in the order of the structure's list, and are given only where an element's atoms differ by 0.05 e or more.", "A Bader charge is not an oxidation state: in a salt it's usually smaller, and in an alloy it also counts how the atoms share the space.", "Our own script averages the atoms' charges, and gives any maximum of the density on a bond between two like atoms of a non-metal or metalloid to those atoms.", "Electrons between the atoms, as in an electride, count as an atom's unless the density has a maximum there.", "The remaining notes are on the crystal's structure and ground state.", "Ho is calculated as trivalent, with its 4f electrons held in the core, so their moment and levels are left out. Its PAW file is pslibrary's, regenerated with an added f projector that was set by agreement with VASP.", "r²SCAN puts the magnetic metals Cr, Fe and Co too low in energy beside many of their compounds, so one that has been made can seem unstable, most of all where that element is among its competing phases."], "caution": "The crystal's structure or ground state is in some doubt; see the notes after the results.", "structure": {"cell": {"a": 9.165, "b": 9.508, "c": 9.811}, "sites": [["Ho", "8l", 0, 0.3017, 0.2381], ["Ho", "8m", 0.1878, 0, 0.1743], ["Ho", "8n", 0.2827, 0.3186, 0], ["Co", "4g", 0, 0.1694, 0], ["Co", "4i", 0, 0, 0.3871], ["Al", "2b", 0, 0.5, 0.5], ["Al", "2d", 0.5, 0, 0.5]], "relaxed_in": "r²SCAN", "starting_structure": "a calculated one from the Open Quantum Materials Database"}, "values": {"mean_charges_e": {"Ho": 0.95, "Co": -1.87, "Al": -1.94}, "charges_of_unlike_sites_e": {"Ho1": 0.76, "Ho2": 1.02, "Ho3": 1.06, "Al1": -2.15, "Al2": -1.74}, "mean_basin_volumes_Å3": {"Ho": 21.7, "Co": 24.2, "Al": 35.2}}, "ground_state": {"method": "r²SCAN", "program": "our DFT code", "energy_above_hull_meV_per_atom": 7, "magnetic_order_without_4f_moments": "antiferromagnetic"}, "notes_on_the_results": {"notes": ["The remaining notes are on the crystal's structure and ground state.", "DFT often gives a metal weak moments, outside its 4f shells, that the real one lacks, so this one's may not be real."]}, "run_times": {"this_property": ["Our DFT code, r²SCAN single point with Bader charges, with its SCF unconverged (36 atoms, 108 k-points, spin-polarised): 22 min on 16 vCPUs (AMD EPYC).", "Our DFT code, r²SCAN single point with Bader charges (36 atoms, 108 k-points, spin-polarised): 22 min on 32 vCPUs (Intel Xeon).", "Together these used 18 vCPU-hours."]}}